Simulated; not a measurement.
{"formula": "LaNiRh2", "space_group": "R-3m", "property": "orbital make-up of the electronic states", "method": {"name": "r²SCAN, with Löwdin's projections of the states", "program": "our DFT code", "known_error": "In our tests on 61 crystals, our DFT code and VASP agreed within 0.05 eV on a centre and 1 point on a share nine times in ten, but another choice of orbitals often changes a share by 10 to 60% of itself, and typically moves a centre by 0.1 eV, or by 0.3 for an early metal's d and 0.7 for a metal's p."}, "notes": ["Our DFT code projects the states on free atoms' orbitals, made orthogonal by Löwdin's method, and our own script averages over energy, so counts and shares are approximate.", "A shell's centre is the mean energy of the middle 80% of its filled states, over all its element's atoms, and its marks are the means around their 10% and 90% points. Its count includes its share of the bonds, so a formally empty shell has one too.", "Energies are from the Fermi level, and states are counted down to −12 eV, or −17 for La 5d. A shell may have gaps between its marks, so its centre is a mean and needn't be a level. Weight in a distant band can pull a mark far out, and the centre too.", "Densities of states are of both spins, and are converged to about 5%, except beside narrow peaks and in dips. Those at the Fermi level are averaged over about 0.1 eV, so beside a steep edge they take in its tail.", "The rest of the states lies in shells that aren't named, such as most elements' outer s, or in no orbital, as between the atoms. Most metals' empty p shells aren't projected on, so their neighbours' counts and shares take in part of that weight.", "The d shell of La is wide enough to take in part of the neighbours' states, so its weight in the filled states and at the Fermi level can be too high.", "The f shell of La is empty in the free atom, so its count is mixed in from other states, and its weight in the filled states and at the Fermi level depends much on the projection."], "structure": {"cell": {"a": 5.333, "c": 24.935}, "sites": [["La", "3a", 0, 0, 0], ["La", "6c", 0, 0, 0.1393], ["Ni", "3b", 0, 0, 0.5], ["Ni", "6c", 0, 0, 0.3329], ["Rh", "18h", 0.1663, 0.8337, 0.4134]], "relaxed_in": "r²SCAN", "starting_structure": "a calculated one from the Open Quantum Materials Database"}, "values": {"filled_shells": {"La 5d": {"electrons_per_atom": 2.3, "centre_eV": -2.57, "lower_mark_eV": -4.6, "upper_mark_eV": -0.7}, "La 4f": {"electrons_per_atom": 0.2, "centre_eV": -1.73, "lower_mark_eV": -3.6, "upper_mark_eV": -0.4}, "Ni 3d": {"electrons_per_atom": 8.8, "centre_eV": -1.6, "lower_mark_eV": -3.4, "upper_mark_eV": -0.5}, "Rh 4d": {"electrons_per_atom": 8.3, "centre_eV": -2.47, "lower_mark_eV": -4.3, "upper_mark_eV": -0.6}}, "states_at_the_fermi_level_per_eV_per_atom": 0.64, "mean_states_per_eV_per_atom_in_ranges_from_the_fermi_level": {"−1.5 to 0 eV": 1.78, "−0.3 to 0 eV": 0.97, "0 to 0.3 eV": 0.51, "0 to 1.5 eV": 0.61}, "shares_at_the_fermi_level_percent": {"Rh 4d": 53, "Ni 3d": 28, "La 5d": 9, "La 4f": 2, "the rest": 8}, "states_at_the_fermi_level_per_eV_per_atom_of_its_element": {"La 5d": 0.24, "La 4f": 0.046, "Ni 3d": 0.7, "Rh 4d": 0.68}}, "ground_state": {"method": "r²SCAN", "program": "our DFT code", "energy_above_hull_meV_per_atom": 35, "magnetic_order": "none"}, "notes_on_the_results": {"notes": ["Within 1.5 eV of the Fermi level the density of states, per eV and atom and averaged over about 0.1 eV, is highest (2.87) at −0.95 eV. It stays above half of that from −2.28 to −0.48 eV, which reaches beyond those 1.5 eV. Within 1.5 eV of the Fermi level it is lowest (0.45) at +1.30 eV."]}, "run_times": {"this_property": ["Our DFT code, r²SCAN single point with density of states (12 atoms, 8×8×8 k-mesh, 15×15×15 k-mesh for the density of states): 35 s on 16 vCPUs (AMD EPYC)."]}}